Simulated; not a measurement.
{"formula": "C6H14Cl3N2NaO8", "space_group": "P-1", "property": "refractive index and optical absorption", "method": {"name": "r²SCAN+rVV10 by independent particles, moved to HSE06's gap, without excitons, local fields, phonons or spin–orbit coupling", "program": "dft", "known_error": "In our tests on 54 crystals with direct gaps over 1.2 eV, it missed the refractive index measured below the gap by 3% on average, while Abbe numbers were about a quarter too high, and absorption near the edge was often only half the measured."}, "notes": ["Local fields would lower the index and the absorption most for light polarised perpendicular to its chains.", "Coordinates of k are in the reciprocal axes of the conventional cell.", "The remaining notes are on the crystal's structure and ground state.", "The gap in r²SCAN+rVV10 is typically 20 to 30% too narrow, by our tests."], "structure": {"cell": {"a": 6.44, "b": 8.383, "c": 13.56, "alpha": 78.86, "beta": 80.05, "gamma": 89.18}, "sites": [["Na", "2i", 0.2445, 0.4277, 0.0165], ["C", "2i", 0.2515, 0.5769, 0.5029], ["C", "2i", 0.2635, 0.4386, 0.457], ["C", "2i", 0.2794, 0.727, 0.4335], ["C", "2i", 0.3015, 0.4575, 0.3514], ["C", "2i", 0.3159, 0.7328, 0.33], ["C", "2i", 0.339, 0.8941, 0.2564], ["O", "2i", 0.0806, 0.5348, 0.8779], ["O", "2i", 0.142, 0.2756, 0.7789], ["O", "2i", 0.1444, 0.1552, 0.0538], ["O", "2i", 0.1757, 0.8249, 0.7344], ["O", "2i", 0.1709, 0.9554, 0.2326], ["O", "2i", 0.268, 0.8973, 0.963], ["O", "2i", 0.4227, 0.6256, 0.0726], ["O", "2i", 0.4775, 0.0484, 0.7761], ["N", "2i", 0.215, 0.5673, 0.604], ["N", "2i", 0.3283, 0.5999, 0.2881], ["H", "2i", 0.0283, 0.2037, 0.7735], ["H", "2i", 0.0586, 0.8982, 0.7287], ["H", "2i", 0.0978, 0.4458, 0.84], ["H", "2i", 0.1211, 0.6351, 0.8285], ["H", "2i", 0.1626, 0.0965, 0.1217], ["H", "2i", 0.1284, 0.8702, 0.9494], ["H", "2i", 0.2025, 0.0776, 0.0108], ["H", "2i", 0.1949, 0.4578, 0.6527], ["H", "2i", 0.2082, 0.6701, 0.6337], ["H", "2i", 0.266, 0.2072, 0.7782], ["H", "2i", 0.2964, 0.893, 0.7343], ["H", "2i", 0.3577, 0.9345, 0.8966], ["H", "2i", 0.3683, 0.7293, 0.0408], ["H", "2i", 0.389, 0.6185, 0.1468], ["Cl", "2i", 0.2295, 0.251, 0.5354], ["Cl", "2i", 0.2644, 0.9053, 0.4785], ["Cl", "2i", 0.3158, 0.2886, 0.2949]], "relaxed_in": "r²SCAN+rVV10", "starting_structure": "a measured one from the Crystallography Open Database"}, "values": {"refractive_index_at_long_wavelengths": 1.67, "electronic_permittivity": 2.79, "refractive_index_at_589_nm": 1.71, "refractive_index_at_589_nm_by_polarisation": {"along a": 1.55, "at 33° from c": 1.77, "at 20° from b": 1.79}, "birefringence_at_long_wavelengths": 0.211, "birefringence_at_589_nm": 0.239, "abbe_number": 25, "onset_of_direct_absorption_at_1_per_μm_eV": 4.47, "onset_above_band_gap_eV": 0.03, "onset_of_direct_absorption_at_10_per_μm_eV": 4.59, "direct_absorption_at_589_nm_per_μm": 0, "efficiency_of_an_ideal_solar_cell_0.5_μm_thick_by_direct_absorption_percent": 0.0}, "ground_state": {"method": "r²SCAN+rVV10", "program": "dft", "energy_above_hull_meV_per_atom": 167, "magnetic_order": "none"}, "notes_on_the_results": {"notes": ["Every transition is moved up by 0.80 eV, which makes the least direct gap 4.47 eV, as in HSE06. The band gap in HSE06 is 4.43 eV, and without phonons nothing is absorbed between the two.", "The transition across r²SCAN+rVV10's least direct gap, at a point near k = (0, 0.1, 0.42), is weak: its Kane energy 2|p|²/m is 0.19 eV, as a mean over polarisations. The first transition at that point whose mean Kane energy is 1 eV or more lies 0.16 eV higher.", "Some polarisation reaches 1 per μm at 4.47 eV, and at 4.58 eV all of them do, a spread of 0.11 eV. The first polarisation lies at 10° from b and the last at 26° from a, 87° apart.", "Up to 11 eV, the mean ε₂, smoothed by 0.1 eV, has peaks of 3.8 at 5.2 eV and 2.3 at 7.5 eV.", "The onsets share the error of HSE06's gap. In our tests on crystals other than halides to which it gave 4 to 6 eV, HSE06 missed 14 measured band gaps by 0.4 eV on average, nearly always too narrow, and 28 edges of absorption by as much, either way."]}, "run_times": {"this_property": ["HSE06 single point with band energies (68 atoms, 12 k-points, bands at 7 k-points): 41 s on 32 vCPUs (AMD EPYC).", "r²SCAN+rVV10 single point with independent-particle optics (68 atoms, 30 k-points, 294 bands, k·p interpolation between the k-points): 88 s on 16 vCPUs (AMD EPYC).", "r²SCAN+rVV10 single point with independent-particle optics (68 atoms, 30 k-points, 1 k-point for the optics, 104 empty bands): 53 s on 16 vCPUs (AMD EPYC).", "Together these used 59 vCPU-minutes."]}}